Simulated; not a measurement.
{"formula": "Ca2CrN3", "space_group": "P-1", "property": "band gap", "method": {"name": "HSE06, without phonons or spin–orbit coupling, but for the values that name the coupling", "program": "dft", "known_error": "In our tests on eight compounds of Cr, Fe, Co or Ni without moments, HSE06's gap was always wider than the measured one, by 0.5 to 2.3 eV, about as much as it lay above plain r²SCAN's."}, "notes": ["HSE06's band edges were sought on its k-mesh, at points where the ground state's bands lie at or near their edges, and where its own levels pointed to a narrower gap. So a place that symmetry doesn't fix is usually taken from those bands, and is only rough.", "Coordinates of k are in the reciprocal axes of the conventional cell."], "structure": {"cell": {"a": 5.528, "b": 5.698, "c": 6.299, "alpha": 72.66, "beta": 67.86, "gamma": 63.79}, "sites": [["Ca", "2i", 0.0883, 0.186, 0.1749], ["Ca", "2i", 0.3436, 0.5522, 0.301], ["Cr", "2i", 0.3546, 0.0592, 0.6885], ["N", "2i", 0.1083, 0.3658, 0.7456], ["N", "2i", 0.3093, 0.9001, 0.4922], ["N", "2i", 0.406, 0.8289, 0.9248]], "relaxed_in": "r²SCAN", "starting_structure": "a measured one from the Crystallography Open Database"}, "values": {"band_gap_eV": 2.05, "gap_type": "indirect", "valence_top_at": "near k = (0.13, 0.43, −0.09)", "conduction_bottom_at": "near k = (0.09, −0.2, 0.2)", "least_direct_gap_eV": 2.14, "least_direct_gap_at": "near k = (0.02, −0.28, 0.18)", "band_gap_with_spin_orbit_eV": 2.04}, "ground_state": {"method": "r²SCAN", "program": "dft", "energy_above_hull_meV_per_atom": 0, "band_gap_eV": 1.02, "magnetic_order": "none"}, "notes_on_the_results": {"notes": ["At their nearest, the two edges' k-points lie 0.29 Å⁻¹ apart.", "The gap with spin–orbit coupling is HSE06's, less the 0.01 eV that the coupling takes from the gap in r²SCAN on this structure."]}, "run_times": {"this_property": ["HSE06 single point with band energies (12 atoms, 100 k-points, bands at 5 k-points): 2.4 min on 16 vCPUs (AMD EPYC).", "r²SCAN+SOC single point with band energies (12 atoms, 60 k-points, with a search for the band edges): 3.4 min on 16 vCPUs (AMD EPYC).", "Together these used 94 vCPU-minutes.", "Of these, the runs added for a study of the band edges with spin–orbit coupling used 55 vCPU-minutes."]}}